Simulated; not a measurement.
{"formula": "AlSb", "space_group": "F-43m", "property": "sound speeds, the Debye temperature, and rough estimates of the thermal conductivity", "method": {"name": "Christoffel's equation for sound, starting from the crystal as relaxed in r²SCAN+D4", "program": "dft", "run_in": "r²SCAN+D4", "by_quantity": ["Debye temperature, longitudinal speed of sound, transverse speed of sound: r²SCAN+D4, from the elastic constants"], "in_general": "The elastic constants, from strained cells in the ground state's own method, give the speeds and the Debye temperature. Cahill's model gives the conductivity of a glass, and Slack's formula a rough one for the crystal, with no scattering calculated and the anharmonicity guessed from Poisson's ratio. In our test on 51 measured crystals, with r²SCAN's elastic constants, Slack's was typically off by a factor of 2.6, either way. The ground state's own program gives the stresses. Our own scripts fit the elastic constants to them, and apply the published formulas."}, "values": {"longitudinal_sound_speed_of_a_polycrystal_in_km/s": 4.88, "shear_sound_speed_of_a_polycrystal_in_km/s": 2.78, "Debye_mean_of_the_sound_speeds_in_km/s": 3.07, "highest_sound_speed_in_any_direction_in_km/s": 5.16, "lowest_sound_speed_in_any_direction_in_km/s": 2.32, "acoustic_impedance_of_a_polycrystal_in_MRayl": 20.7, "Debye_temperature_from_the_elastic_constants_in_K": 297, "least_lattice_thermal_conductivity_at_300_K_by_Cahill's_model_in_W/(m_K)": 0.58, "lattice_thermal_conductivity_at_300_K_by_Slack's_formula_in_W/(m_K)": 16.7}, "structure": {"cell": {"a": 6.157}, "sites": [["Al", "4a", 0, 0, 0], ["Sb", "4c", 0.25, 0.25, 0.25]], "relaxed_in": "r²SCAN+D4", "starting_structure": "a measured one from the Crystallography Open Database"}, "notes_on_the_results": {"notes": ["Sound, from the elastic constants by the DFT code's r²SCAN+D4: in a polycrystal 4.88 km/s lengthwise and 2.78 in shear, from a bulk modulus of 57.1 GPa, a shear modulus of 32.7 GPa and a density of 4.23 g/cm³. Its acoustic impedance is 20.7 MRayl.", "The three waves' speeds in km/s are 4.55, 3.14 and 3.14 along a. Over all directions they range from 2.32 to 5.16.", "Debye temperature: 297 K, from a mean speed of 3.07 km/s, which is over the single crystal's directions and weights the slowest waves most.", "Cahill's model gives 0.58 W/(m K) at 300 K for the conductivity that its lattice would have as a glass, which is roughly the least that it could have.", "Slack's formula gives 17 W/(m K) at 300 K, for 2 atoms in the primitive cell and a Grüneisen parameter of 1.55, which is only guessed from Poisson's ratio, 0.26. No scattering of phonons was calculated.", "A scan of these strained cells with the program dftd4 found no sharp step in D4."]}, "run_times": {"this_calculation": ["r²SCAN+D4 relaxation in a fixed cell for the elastic constants, 3 runs (2 atoms, 7×7×7 k-mesh): from 2 s (1 step) to 7 s (3 steps) on 4 vCPUs, summing to 16 s.", "dftd4, D4 dispersion coefficients under strain (2 atoms): 1 s on 4 vCPUs (AMD EPYC).", "Together these used 68 vCPU-seconds."]}}